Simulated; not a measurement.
{"formula": "La2Au3Al4Ge", "space_group": "P-4m2", "property": "Mössbauer parameters", "of": {"nucleus": "197Au"}, "method": {"name": "r²SCAN", "program": "dft", "known_error": "Those of linear gold(I) were 11 to 38% too small, and those of square-planar gold(III) up to 1.9 mm/s off, most of all where the measured one is near zero."}, "notes": ["Spin–orbit coupling is left out, which can move the gradients at and beside Au. In our tests it moved some heavy elements' by next to nothing, and Bi's in Bi₂Se₃ by over half.", "Where the asymmetry is near 1, the signs and Vzz's axis say little.", "The line was fitted to shifts from −1.47 to +2.45 mm/s, so one outside that range may be further off."], "caution": "Some of these results are doubtful; see the notes after them.", "values": {"sites": {"Au1": {"isomer_shift_mm_per_s": null, "quadrupole_splitting_mm_per_s": -2.9, "Vzz_1e21_V_per_m2": -27.3, "asymmetry": 0, "Vzz_axis": "along c"}, "Au2": {"isomer_shift_mm_per_s": null, "quadrupole_splitting_mm_per_s": 0.52, "Vzz_1e21_V_per_m2": 4.34, "asymmetry": 0.88, "Vzz_axis": "along c (towards a neighbouring Al)"}}}, "structure": {"cell": {"a": 4.455, "c": 10.42}, "sites": [["La", "2g", 0, 0.5, 0.2474], ["Au", "1a", 0, 0, 0], ["Au", "2g", 0, 0.5, 0.6284], ["Al", "1c", 0.5, 0.5, 0.5], ["Al", "1d", 0, 0, 0.5], ["Al", "2g", 0, 0.5, 0.8685], ["Ge", "1b", 0.5, 0.5, 0]], "relaxed_in": "r²SCAN", "starting_structure": "a calculated one from the Alexandria database"}, "ground_state": {"method": "r²SCAN", "program": "dft", "energy_above_hull_meV_per_atom": 0, "magnetic_order": "none"}, "notes_on_the_results": {"notes": ["The parameters are for atoms at rest. Velocities are for the γ ray of 77.3 keV. The splitting has the sign of eQVzz, for the ground level's tabulated quadrupole moment Q of +547 mb (Stone, IAEA, INDC(NDS)-0833, 2021). A site's number counts its element's sites in the structure's order.", "At Au1 the isomer shift comes out as +4.60 mm/s.", "At Au2 the isomer shift comes out as +5.24 mm/s.", "At Au2, a coarser mesh of k-points changes the quadrupole splitting by 0.03 mm/s.", "By Löwdin's projections in the DFT code, Au1's d orbitals hold 9.56 electrons, and dxy + dx²−y² − (dxz + dyz)/2 − dz² is +0.01, with z along the axis of Vzz; Au2's d orbitals hold 9.52 electrons, and dxy + dx²−y² − (dxz + dyz)/2 − dz² is 0.00, with z along the axis of Vzz. These counts move charge from anions to cations, so they compare only between sites with like neighbours, and to about 0.03 electron. A positive imbalance makes Vzz more positive, but uneven p orbitals, which aren't counted, often outweigh it.", "The isomer shift is against a source in Pt, from the density at the nucleus by a straight line that is fitted to the measured shifts of 12 sites. It misses those by nearly a fifth of their range, so the shift isn't given as a value."]}, "run_times": {"this_property": ["r²SCAN single point with electric field gradients (10 atoms, 1,960 k-points): 3.6 min on 4 vCPUs (Intel Xeon).", "r²SCAN single point with electric field gradients on a coarser k-mesh as a check (10 atoms, 968 k-points): 39 s on 4 vCPUs (Intel Xeon).", "r²SCAN single point (10 atoms, 432 k-points): 31 s on 4 vCPUs (AMD EPYC).", "Together these used 19 vCPU-minutes."]}}